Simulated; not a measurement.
{"property": "core-level binding energies and their shifts (XPS)", "surface": "bare Ir(111)", "species": "What this step leaves on the surface.", "step": "Further dissociation, on bare Ir(111): first WF₆ dissociates at its bond to F; and in this step the fragment gives F to the face", "equation": "WF₅* → WF₄* + F*", "notation": "A star marks what is bound to the surface.", "molecules": ["WF₆, tungsten hexafluoride"], "series": ["Core levels after a step on several surfaces: first WF₆ dissociates at its bond to F; and in this step the fragment gives F to the face, changing the surface", "Core levels after a step on bare Ir(111): first WL₆ dissociates at its bond to L; and in this step the fragment gives L to the face, changing the ligand L", "Core levels after a step on bare Ir(111): WF₆ loses one F after another, the first as it arrives from the gas, changing the number of ligands already lost"], "slab": "The slab was cut from the bulk crystal, with 4 atomic layers. The lowest 2 are held at the bulk's places. Here its cell has 64 Ir, W and 6 F in all, on 1.02 nm², which makes 0.98 of the added species per nm².", "definition": "A binding energy is the energy that takes one electron out of that atom's core shell, with the other electrons relaxed and the nuclei held, as in the main line of an X-ray photoelectron spectrum (XPS). It counts from the Fermi level. For a shift from a gas, the clean face's work function is added. A shift is this line less the other, so that a positive one is a higher binding energy. Its initial-state part is the change in the depth of the shell's Kohn–Sham level without a hole, and its final-state part is the rest, which is negative where the hole is better screened. Satellites, multiplets and vibrations are left out.", "method": "Plane-wave PAW DFT in VASP 6.6.1, in r²SCAN, RPBE and PBEsol, all on that one structure, with a cutoff of 450 eV, real-space projectors, Gaussian smearing of 0.15 eV, a shifted 3×3 mesh, and the Coulomb kernel cut off across the vacuum. The PAW files are Ir, W_sv_GW and F. Each energy is the difference of two self-consistent total energies, with and without the hole (ΔSCF). The hole is spherical and has no spin, and the rest of the core is frozen. The runs have no spin. The electron goes to the Fermi level. Our own classical correction, for a charge and its mirror image with the calculated dipole, takes out the repulsion of the hole's periodic images. Charges are Bader's, from critic2, and count the hole's own. They're only a rough guide to a shift, since a hole makes its atom's basin swell, and the border between two atoms of one element moves easily. So a species' gain of Bader electrons overstates what the hole draws from the slab, most of all where its atom is bonded to the surface. A bond here is a distance within about 0.4 Å of the sum of two covalent radii.", "scale": "The calculation gives only differences, so each functional is made to match one measured line of each element, which no shift depends on: W 4f7/2 at 31.4 eV from the Fermi level in tungsten (as given by the X-Ray Data Booklet); F 1s at 694.31 eV in HF gas (as given by Beach, 1985); Ir 4f7/2 at 60.8 eV from the Fermi level in iridium (as given by the X-Ray Data Booklet).", "known_errors": "Our lab check was on faces of metals, clean and with atoms or small molecules. r²SCAN missed 19 measured shifts of the substrate's own top atoms by 0.07 eV on average, or 20% of their mean size (RPBE by 0.06 eV and PBEsol by 0.06 eV), and by 0.1 at most, and had the right sign in 15 of the 15 of 0.2 eV or more. It missed 34 binding energies by 0.20 eV on average, or 0.05% (RPBE by 0.26 eV and PBEsol by 0.27 eV), and by 0.7 at most. In a change of those from one species or surface to another it missed by 0.29 eV, or 23% of the changes' mean size. That met our own marks. It had no case like this one, with such a species on this sort of substrate, so these values' errors may be larger. A transition metal's own line in a compound is less sure: r²SCAN missed 6 measured shifts of Ti, Cr, Fe and Co between gases by 0.45 eV on average, or 18% (HSE06 by 0.30 eV). The scale of W is set in a metallic crystal, and carries over to other materials less well. On such scales r²SCAN's binding energies of gases were off from measurements by -0.1 to +0.1 eV for Sn, -1.2 to -0.3 eV for Ti, -1.1 to -0.3 eV for Cr, +0.3 to +0.4 eV for Fe and +0.2 to +0.9 eV for Co (at most 0.3%), and no other element was tested. A distance between such a line and another element's has that error too, and shifts between like compounds should be surer. On the molecules by which we chose the PAW files, r²SCAN's shifts differed on average from those of all-electron PySCF, whose whole core relaxes, by 0.07 eV for W (1%; 4 molecules; 0.03 eV in the final-state part alone) and 0.03 eV for F (3%; 8 molecules; 0.01 eV in the final-state part alone). No all-electron calculation has tested the frozen core of Ir. In tests on Al, Cu or Ru, a line moved by 0.02 eV on average and 0.07 at most with the holes twice as far apart, at the same coverage (6 holes, in PBEsol); by 0.01 eV on average and 0.02 at most with a finer k-mesh (6 holes, in PBEsol); by 0.04 eV on average and 0.14 at most with a cutoff of 600 eV and exact projectors (6 holes, in r²SCAN). At the top of a tall species the holes' distance moved one by 0.11 eV. No thicker slab of a metal was tested. No shift of a surface species from a free molecule was checked against measurements, and such a one also has the error of the face's vacuum level. The lines are for this coverage, and include the field of the species in the other cells. In three PBEsol tests outside metals, a quarter of the coverage moved a line by 0.14 to 0.37 eV, or 14 to 27% of the species' change to the vacuum level. A line also depends on its structure: bonds 0.02 Å shorter moved one molecule's Hf 4f by 0.22 eV.", "substrate": {"about": "Its own lines are of a hole in a supercell of 64 atoms of the bulk crystal, at the slab's calculated lattice. The scales' crystals have lattices of their own, so even a pure metal's line can differ a little from the one that sets its scale.", "binding_energy_eV": {"Ir 4f7/2": {"r²SCAN": 60.81, "RPBE": 60.81, "PBEsol": 60.81}}, "clean_face's_work_function_eV": {"r²SCAN": 5.56, "RPBE": 5.35, "PBEsol": 5.64}, "work_function_with_the_species_in_r²SCAN_eV": 6.26}, "lines": [{"line": "W 4f7/2", "atom": "W1", "which_is": "W in F4W, bonded to 4 F, and to Ir of the surface", "atoms_like_it_with_itself": 1, "bond_lengths_ang": {"F": [1.84, 1.84, 1.86, 1.86], "surface Ir": [2.32]}, "height_over_the_clean_face's_outermost_heavy_atom_ang": 2.6, "binding_energy_eV": {"r²SCAN": 34.25, "RPBE": 34.04, "PBEsol": 33.99}, "shifts": [{"from": "free WF6's W bonded to 6 F", "eV": {"r²SCAN": -6.06, "RPBE": -5.79, "PBEsol": -5.55}, "initial-state_part_in_r²SCAN_eV": -2.19, "final-state_part_in_r²SCAN_eV": -3.87}], "in_r²SCAN": {"bader_charge_without_and_with_the_hole_e": [2.67, 2.3], "species'_gain_of_bader_electrons_with_the_hole": 1.18, "correction_for_the_hole's_images_already_included_eV": 0.0}}, {"line": "F 1s", "atom": "F2", "which_is": "F, bonded to Ir of the surface", "atoms_like_it_with_itself": 2, "bond_lengths_ang": {"surface Ir": [1.93]}, "height_over_the_clean_face's_outermost_heavy_atom_ang": 2.0, "binding_energy_eV": {"r²SCAN": 681.68, "RPBE": 681.82, "PBEsol": 681.91}, "shifts": [{"from": "free WF6's F bonded to W", "eV": {"r²SCAN": -6.15, "RPBE": -5.96, "PBEsol": -5.79}, "initial-state_part_in_r²SCAN_eV": -2.64, "final-state_part_in_r²SCAN_eV": -3.51}], "in_r²SCAN": {"bader_charge_without_and_with_the_hole_e": [-0.55, 0.01], "species'_gain_of_bader_electrons_with_the_hole": 0.51, "correction_for_the_hole's_images_already_included_eV": -0.01}}, {"line": "F 1s", "atom": "F3", "which_is": "F in F4W, bonded to W", "atoms_like_it_with_itself": 4, "bond_lengths_ang": {"W": [1.86]}, "height_over_the_clean_face's_outermost_heavy_atom_ang": 3.0, "binding_energy_eV": {"r²SCAN": 684.19, "RPBE": 684.2, "PBEsol": 684.25}, "shifts": [{"from": "free WF6's F bonded to W", "eV": {"r²SCAN": -3.64, "RPBE": -3.58, "PBEsol": -3.45}, "initial-state_part_in_r²SCAN_eV": -1.06, "final-state_part_in_r²SCAN_eV": -2.58}], "in_r²SCAN": {"bader_charge_without_and_with_the_hole_e": [-0.61, 0.02], "species'_gain_of_bader_electrons_with_the_hole": 0.7, "range_of_the_like_atoms'_initial-state_shifts_from_this_one_eV": [-0.01, 0.1], "correction_for_the_hole's_images_already_included_eV": -0.04}}, {"line": "Ir 4f7/2", "atom": "Ir4", "which_is": "surface Ir bonded to 9 Ir, and to W of the species", "atoms_like_it_with_itself": 1, "bond_lengths_ang": {"Ir": "2.72 to 2.90", "species W": [2.32]}, "height_over_the_clean_face's_outermost_heavy_atom_ang": 0.3, "binding_energy_eV": {"r²SCAN": 60.97, "RPBE": 60.91, "PBEsol": 60.89}, "shifts": [{"from": "the substrate's own line", "eV": {"r²SCAN": 0.16, "RPBE": 0.1, "PBEsol": 0.08}, "initial-state_part_in_r²SCAN_eV": -0.21, "final-state_part_in_r²SCAN_eV": 0.37}], "in_r²SCAN": {"bader_charge_without_and_with_the_hole_e": [-0.36, -0.49], "correction_for_the_hole's_images_already_included_eV": 0.0}}, {"line": "Ir 4f7/2", "atom": "Ir5", "which_is": "surface Ir bonded to 9 Ir, and to F of the species", "atoms_like_it_with_itself": 2, "bond_lengths_ang": {"Ir": "2.67 to 2.78", "species F": [1.94]}, "height_over_the_clean_face's_outermost_heavy_atom_ang": 0.0, "binding_energy_eV": {"r²SCAN": 60.92, "RPBE": 60.92, "PBEsol": 60.93}, "shifts": [{"from": "the substrate's own line", "eV": {"r²SCAN": 0.11, "RPBE": 0.11, "PBEsol": 0.13}, "initial-state_part_in_r²SCAN_eV": 0.11, "final-state_part_in_r²SCAN_eV": 0.0}], "in_r²SCAN": {"bader_charge_without_and_with_the_hole_e": [0.32, 0.13], "correction_for_the_hole's_images_already_included_eV": 0.0}}], "agreement_of_the_functionals": {"shifts_whose_sign_they_agree_on": 4, "shifts_whose_sign_they_disagree_on": 0, "other_shifts_within_0.1_eV_of_zero_in_one_or_more": 1, "their_mean_span": "0.23 eV, or 7% of the shifts' mean size"}, "clean_face's_top_atoms'_binding_energies_in_r²SCAN_eV": ["Ir bonded to 9 Ir, 0.0 Å deep: 60.34", "Ir bonded to 12 Ir, 2.2 Å deep: 60.96"], "structure": {"about": "In Å, with z along the outward normal. The atoms with lines are numbered, and the rest of the species and the slab's nearest atoms follow.", "cell_ang": [[10.844, 0.0, 0.0], [-5.422, 9.391, 0.0], [0.0, 0.0, 20.0]], "atoms": ["W1 0.00 0.00 0.00", "F2 4.35 -2.35 -0.62", "F3 -1.40 1.16 0.39", "Ir4 0.23 0.05 -2.31", "Ir5 2.97 0.07 -2.56", "F 1.19 -1.24 0.64", "F 1.06 1.33 0.69", "F 3.12 0.17 -0.63", "F -1.27 -1.32 0.34", "Ir 4.33 -2.32 -2.55", "Ir 2.96 -1.50 -4.71", "Ir 4.29 0.83 -4.75", "Ir 1.60 0.82 -4.74", "Ir 4.33 2.43 -2.61", "Ir -2.48 0.05 -2.61", "Ir 1.60 2.43 -2.60", "Ir -1.11 2.42 -2.60", "Ir 5.71 0.08 -2.61", "Ir -1.12 -2.31 -2.60", "Ir 1.57 -2.33 -2.60", "Ir -1.10 0.83 -4.78", "Ir 0.25 -1.49 -4.77", "Ir 0.26 4.73 -2.61", "Ir -3.80 -2.30 -2.61", "Ir -2.48 4.73 -2.61"]}, "run_times": ["the ground state of a slab in VASP, in PBEsol and then RPBE and then r²SCAN (71 atoms): 1,674 s on 16 vCPUs (AMD EPYC).", "a core hole of a slab in VASP, in PBEsol and then RPBE and then r²SCAN, 5 runs (71 atoms): 1,909 to 4,388 s each on 16 vCPUs (AMD EPYC, Intel Xeon)."]}